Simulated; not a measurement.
{"formula": "Ag2HgSnSe2S2", "space_group": "C2", "property": "effective masses", "method": {"name": "r²SCAN+rVV10 without spin–orbit coupling or phonons, as the bare bands' conductivity masses, averaged over each edge's carriers at 300 K", "program": "The DFT code and BoltzTraP2 26.3.1"}, "notes": ["A carrier's mass is the harmonic mean over directions.", "The distance to the next band is the least at one k-point, among the states within 0.1 eV of the edge.", "A density-of-states mass gives the effective density of states at 300 K, and can lie under the conductivity mass where a band isn't parabolic.", "Spin–orbit coupling on its heavy atoms can change the masses markedly.", "The remaining notes are on the crystal's structure and ground state.", "The ground state's two gaps alone don't show whether spin–orbit coupling has inverted the bands.", "r²SCAN+rVV10 puts Cu's and Ag's filled d levels too high, so such a compound's gap is typically 0.6 to 1.1 eV too narrow, and can close."], "caution": "Some of these results are doubtful; see the notes after them.", "structure": {"cell": {"a": 13.387, "b": 5.805, "c": 5.874, "beta": 115.57}, "sites": [["Ag", "4c", 0.2461, 0, 0.2892], ["Hg", "2a", 0, 0.5574, 0], ["Sn", "2b", 0, 0.0417, 0.5], ["Se", "4c", 0.1333, 0.7854, 0.8562], ["S", "4c", 0.1157, 0.2676, 0.3624]], "relaxed_in": "r²SCAN+rVV10", "starting_structure": "a calculated one from the Open Quantum Materials Database"}, "values": {"electron_mass_mₑ": 0.083, "electron_masses_by_direction_mₑ": {"along b": 0.072, "at 3° from the normal to the ab plane": 0.073, "at 3° from a": 0.11}, "electron_density_of_states_mass_mₑ": 0.073, "effective_density_of_conduction_states_at_300_K_per_cm3": 5e+17, "conduction_bottom_at": "Γ", "distance_to_the_next_conduction_band_eV": 2.32, "hole_mass_mₑ": 0.89, "hole_masses_by_direction_mₑ": {"at 32° from the normal to the bc plane": 0.77, "along b": 0.93, "at 32° from c": 1.0}, "hole_density_of_states_mass_mₑ": 1.7, "effective_density_of_valence_states_at_300_K_per_cm3": 5.7e+19, "valence_top_at": "Γ", "distance_to_the_next_valence_band_eV": 0.01}, "ground_state": {"method": "r²SCAN+rVV10", "program": "dft", "energy_above_hull_meV_per_atom": 29, "magnetic_order": "none"}, "notes_on_the_results": {"notes": ["The gap of these bands, 0.20 eV, is well under HSE06's with spin–orbit coupling, 0.71, so a light band's mass is probably too light."], "on_the_method": {"known_error": "These bands' gap is far from HSE06's, which our tests don't cover, and a light band's mass can then be off by a factor of two or more."}}, "run_times": {"this_property": ["r²SCAN+rVV10 single point with band energies, 5 runs (8 atoms, 120 k-points): from 11 s (bands at 72 k-points) to 34 s (bands at 320 k-points) on 16 vCPUs, summing to 1.8 min.", "r²SCAN+rVV10 single point with band energies, 2 runs (8 atoms, 120 k-points): 31 s (bands at 1 k-point) and 40 s (bands at 14 k-points) on 4 vCPUs (AMD EPYC).", "BoltzTraP2, band interpolation and Boltzmann transport (8 atoms, 4 bands, 607 irreducible k-points): 27 s on 4 vCPUs (AMD EPYC).", "Together these used 36 vCPU-minutes."]}}